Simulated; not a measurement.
{"material": "amorphous Hf₈₇Al₈Si₅ oxide", "family": "amorphous high-κ oxides", "design": {"base": "Hf", "second": "Si", "second_percent": 5, "third": "Al", "third_percent": 8, "fourth": null, "fourth_percent": 0, "nitrogen": 0}, "nominal_atomic_percent": {"Al": 2.7, "Hf": 29.39, "O": 66.22, "Si": 1.69}, "method": "One cell of this glass, which learned potentials quenched from the melt and DFT then relaxed. One cell's values scatter about the glass's. Springs kept the hot anions from pairing. So fast a quench leaves more disorder than a real glass has, and the composition may really crystallise or unmix. VASP then calculated the cells in r²SCAN+rVV10 at one k-point, without spin. A cell counts as relaxed if no force is over 0.15 eV/Å. A learned potential proposes how the ions follow a strain or a field, and directions in which it slides are pinned. That can leave one cell's modulus a fifth too high. The moduli are Voigt's averages, an upper bound. Neighbours are counted within 1.32 times the cation's usual distance to its three nearest anions, and their means are over the cations. The mean bond length averages each kind of bond's median. The formation energy is from the elements' crystals and molecules, whose runs had their own cutoff and k-meshes, with no correction. The electrons' responses are plain r²SCAN's. The spectrum is of independent electrons on a finer mesh, with the empty bands raised by HSE06's shift. Tauc's line is fitted where α is 30,000 to 200,000 per cm, and no gap is given where it ends well below the cells' lowest transitions. The index is at 633 nm, from ε∞ in a finite field, with that spectrum's dispersion.", "check_against_measurements": {"summary": "Against measurements on dense films and bulk glasses of oxides and oxynitrides, this method's mean error, and its root-mean-square error in a change, were: density 1% low and 5% (45 cases); Young's modulus 18% low and 21% (29 cases); index 1% high and 3% (34 cases); dielectric constant κ 3% low and 37% (76 cases); Tauc gap 13% low and 23% (31 cases, and 1 with no value). Over amorphous materials of all sorts, they were 1% high and 2% for 50 bond lengths, and 1% high and 13% for 53 coordination numbers. No formation energy or thermal conductivity was compared.", "properties": {"density": {"bar": "met", "least_change_taken_as_resolved": "12%"}, "Young's modulus": {"bar": "missed, with an error in a change of 21% (23% among films), against a bar of 11% and 64% for predicting no change", "least_change_taken_as_resolved": "26%"}, "refractive index": {"bar": "missed, with an error in a change of 4.1% among films, against a bar of 3.5% and 19% for predicting no change", "least_change_taken_as_resolved": "7%"}, "dielectric constant κ": {"bar": "missed, with an error in a change of 37% (45% among films), against a bar of 15% and 90% for predicting no change", "least_change_taken_as_resolved": "57%"}, "Tauc gap": {"bar": "missed, with an error in a change of 23%, against a bar of 9% and 39% for predicting no change", "least_change_taken_as_resolved": "26%"}, "mean bond length": {"bar": "missed, with an error in a change of 2.7% among films, against a bar of 2% and 22% for predicting no change", "least_change_taken_as_resolved": "4%"}, "mean coordination number": {"bar": "missed, with an error in a change of 13% (15% among films), against a bar of 10% and 69% for predicting no change", "least_change_taken_as_resolved": "17%"}}}, "atoms_in_the_cell": {"Al": 2, "Hf": 29, "O": 65, "Si": 2}, "density_g_per_cm3": 8.69, "youngs_modulus_gpa": 148.453, "mean_coordination": 6.061, "mean_bond_length_angstrom": 2.061, "formation_energy_ev_per_atom": -3.654, "static_dielectric_constant": 16.827, "refractive_index": 2.035, "tauc_gap_ev": 5.509, "bulk_modulus_gpa": 127.748, "shear_modulus_gpa": 56.821, "electronic_dielectric_constant": 4.026, "hse06_gap_between_levels_at_gamma_ev": 5.302, "failures": [], "structure_from_the_learned_potential": {"cubic_cell_side_angstrom": 10.695, "positions_angstrom": {"Al": [[6.816, 8.037, 2.802], [1.457, 2.506, 7.961]], "Hf": [[4.404, 3.614, 6.581], [3.499, 5.219, 0.587], [2.435, 6.666, 7.1], [6.263, 2.299, 1.994], [0.483, 5.005, 1.628], [8.406, 10.537, 2.429], [0.551, 8.226, 1.779], [8.098, 9.393, 5.658], [5.364, 6.432, 8.929], [2.06, 8.759, 4.701], [3.067, 2.475, 1.936], [1.438, 3.895, 4.601], [5.562, 5.431, 3.118], [5.29, 7.011, 5.979], [6.43, 9.748, 10.519], [8.014, 4.296, 6.898], [10.366, 8.41, 8.005], [8.203, 6.872, 0.231], [5.619, 0.136, 7.037], [3.092, 0.955, 5.477], [0.642, 0.277, 10.694], [5.894, 2.917, 9.378], [8.9, 3.515, 10.423], [3.661, 0.859, 9.632], [10.204, 1.096, 5.518], [9.006, 0.74, 8.432], [3.445, 8.278, 0.912], [9.574, 6.747, 4.638], [8.83, 3.572, 3.747]], "O": [[3.925, 5.302, 7.503], [5.828, 7.267, 4.082], [3.318, 7.337, 5.317], [4.323, 7.688, 7.69], [3.653, 6.875, 10.1], [1.765, 1.294, 9.188], [0.394, 7.914, 3.894], [8.263, 5.23, 5.07], [3.947, 10.002, 4.457], [4.621, 3.868, 1.999], [4.312, 9.717, 10.359], [8.305, 8.072, 3.925], [8.062, 2.666, 8.664], [6.414, 7.705, 10.09], [4.224, 6.485, 1.94], [6.876, 3.865, 3.194], [2.748, 2.282, 3.936], [5.005, 1.672, 5.796], [7.704, 8.818, 1.374], [2.359, 2.73, 6.367], [9.335, 7.643, 9.516], [4.936, 4.953, 5.062], [7.779, 5.205, 9.973], [0.877, 6.665, 8.494], [8.663, 2.785, 5.656], [10.242, 10.092, 1.616], [9.158, 10.551, 4.334], [5.74, 0.717, 8.992], [1.307, 0.022, 5.148], [6.609, 6.13, 7.268], [4.62, 2.05, 0.287], [0.025, 2.497, 4.18], [9.645, 4.915, 7.805], [9.186, 7.7, 6.371], [2.345, 0.902, 0.935], [1.316, 8.349, 6.637], [9.675, 10.09, 6.83], [7.565, 0.51, 6.72], [6.196, 8.977, 6.309], [1.595, 9.071, 0.22], [1.733, 6.567, 1.127], [5.021, 4.697, 9.989], [2.377, 8.73, 2.651], [10.58, 10.1, 9.075], [4.783, 1.046, 2.763], [10.448, 5.037, 3.718], [8.118, 1.782, 2.866], [2.077, 3.759, 0.611], [5.081, 9.052, 2.079], [9.856, 6.732, 1.614], [6.899, 0.479, 1.153], [10.611, 1.84, 7.347], [6.642, 9.975, 3.723], [3.572, 0.105, 7.321], [7.889, 10.076, 9.289], [1.459, 5.416, 5.874], [6.18, 3.585, 7.432], [1.403, 4.14, 8.475], [9.533, 3.737, 1.683], [2.099, 4.451, 2.865], [6.997, 6.412, 2.008], [9.818, 1.619, 10.279], [10.463, 4.924, 10.295], [7.071, 2.998, 0.365], [4.049, 2.591, 8.443]], "Si": [[0.234, 5.183, 8.75], [5.064, 10.21, 3.25]]}}, "structure_relaxed_by_dft": {"cubic_cell_side_angstrom": 10.653, "positions_angstrom": {"Al": [[6.775, 8.004, 2.763], [1.452, 2.511, 7.945]], "Hf": [[4.379, 3.593, 6.554], [3.446, 5.19, 0.583], [2.458, 6.669, 7.125], [6.233, 2.285, 1.989], [0.472, 4.971, 1.635], [8.372, 10.487, 2.424], [0.55, 8.191, 1.77], [8.065, 9.364, 5.615], [5.378, 6.366, 8.909], [2.055, 8.712, 4.679], [3.049, 2.453, 1.939], [1.446, 3.898, 4.591], [5.528, 5.406, 3.097], [5.279, 6.976, 5.953], [6.408, 9.708, 10.464], [7.968, 4.303, 6.881], [10.322, 8.384, 7.955], [8.169, 6.827, 0.226], [5.61, 0.127, 7.024], [3.074, 0.942, 5.471], [0.629, 0.269, 0.005], [5.866, 2.9, 9.35], [8.857, 3.495, 10.374], [3.635, 0.846, 9.591], [10.175, 1.102, 5.5], [8.965, 0.743, 8.393], [3.43, 8.24, 0.881], [9.513, 6.72, 4.577], [8.788, 3.55, 3.736]], "O": [[3.947, 5.293, 7.483], [5.812, 7.239, 4.058], [3.317, 7.305, 5.315], [4.352, 7.666, 7.675], [3.621, 6.83, 10.027], [1.741, 1.291, 9.161], [0.402, 7.868, 3.875], [8.207, 5.217, 5.033], [3.928, 9.946, 4.45], [4.589, 3.848, 1.992], [4.308, 9.669, 10.3], [8.271, 8.076, 3.866], [8.03, 2.657, 8.623], [6.387, 7.667, 10.069], [4.213, 6.468, 1.904], [6.84, 3.85, 3.183], [2.753, 2.285, 3.946], [4.987, 1.654, 5.778], [7.68, 8.779, 1.346], [2.335, 2.715, 6.354], [9.307, 7.606, 9.483], [4.915, 4.923, 5.039], [7.688, 5.187, 9.864], [0.872, 6.662, 8.477], [8.642, 2.784, 5.641], [10.204, 10.041, 1.612], [9.133, 10.527, 4.314], [5.727, 0.731, 8.972], [1.304, 0.012, 5.119], [6.617, 6.095, 7.228], [4.601, 2.035, 0.297], [0.041, 2.488, 4.148], [9.624, 4.9, 7.76], [9.159, 7.675, 6.313], [2.341, 0.878, 0.938], [1.325, 8.337, 6.626], [9.636, 10.063, 6.796], [7.54, 0.528, 6.672], [6.177, 8.942, 6.274], [1.585, 9.027, 0.196], [1.717, 6.531, 1.113], [4.971, 4.656, 9.965], [2.375, 8.697, 2.625], [10.527, 10.064, 9.037], [4.75, 1.035, 2.752], [10.42, 5.007, 3.717], [8.083, 1.773, 2.865], [2.022, 3.715, 0.615], [5.078, 9.005, 2.067], [9.803, 6.7, 1.648], [6.887, 0.483, 1.135], [10.563, 1.847, 7.339], [6.618, 9.948, 3.714], [3.56, 0.107, 7.32], [7.836, 9.992, 9.182], [1.495, 5.405, 5.881], [6.148, 3.57, 7.412], [1.415, 4.142, 8.483], [9.486, 3.716, 1.676], [2.119, 4.45, 2.848], [6.976, 6.369, 1.991], [9.749, 1.606, 10.26], [10.378, 4.944, 10.266], [7.04, 3.014, 0.372], [4.012, 2.581, 8.409]], "Si": [[0.233, 5.183, 8.727], [5.041, 10.162, 3.242]]}}, "run_times": ["melt and quench on the learned potential PET-MAD-S 1.6 (with VASP's single points, to correct its pressure), 6 runs (98 to 101 atoms): 6,423 to 7,431 s each on 4 vCPUs (AMD EPYC).", "r²SCAN+rVV10 relaxation in VASP, 6 runs (98 to 101 atoms): 412 to 856 s each on 16 vCPUs (AMD EPYC).", "r²SCAN response to a field in VASP, 4 runs (98 to 101 atoms): 1,271 to 1,674 s each on 16 vCPUs (AMD EPYC).", "r²SCAN+rVV10 force constants in VASP, 4 runs (98 to 101 atoms): 509 to 1,055 s each on 16 vCPUs (AMD EPYC).", "r²SCAN+rVV10 elastic constants in VASP, 5 runs (98 to 101 atoms): 770 to 1,410 s each on 16 vCPUs (AMD EPYC, Intel Xeon).", "HSE06 levels in VASP, 4 runs (98 to 101 atoms): 149 to 354 s each on 16 vCPUs (AMD EPYC, Intel Xeon).", "r²SCAN optical spectrum in VASP, 4 runs (98 to 101 atoms): 462 to 948 s each on 16 vCPUs (AMD EPYC).", "r²SCAN+rVV10 elastic constants in VASP, with no result: 1,170 s on 16 vCPUs (AMD EPYC)."]}